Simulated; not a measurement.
{"material": "Ca on InGaAs₂(110)", "family": "semiconductors under one contact", "design": {"semiconductor": "InGaAs2", "face": "(110)", "contact": "Ca"}, "name": "Ca on InGaAs₂(110)", "semiconductor": "InGaAs2", "semiconductor_face": "(110)", "contact": "Ca", "contact_structure": "fcc", "contact_space_group": "Fm-3m", "spin": "none, so any magnetic order is left out", "terminating_element": null, "segregated_element": null, "method": "Periodic cells of alternating semiconductor and contact, each with two interfaces and its own orientation of the contact, which takes the strain. The learned potential PET-MAD chose each cell's endings and arrangement. Our DFT code then relaxed all but the semiconductor's middle in r²SCAN (PAW, 480 eV). A barrier joins r²SCAN's Fermi level to the bulk's HSE06 band edges through the electrostatic potential in that middle, with spin–orbit coupling in the valence edge. It and the interface energy are means of the cell's two interfaces. The interface energy is against the bulk semiconductor and the strained contact, whose strain energy is the learned potential's, at the chemical potentials given, which are in the middle of any range that is left free, and against the pure element for any added atoms. That with no reservoir has each cell at the potentials that favour it least, of those that the two crystals allow with the difference between the two mixed elements held as given. A relaxation has settled once its forces are under 0.12 eV/Å and the next step promises under 0.03 eV, or once they are under 0.35 eV/Å and two steps have gained under 0.03 eV.", "check_against_measurements": {"summary": "The calculated electron barriers were compared with 84 published values, for cleanly laid metals and a few silicides on 16 semiconductors, and their difference between two semiconductors under one contact was 0.42 eV off (root mean square), or 0.38 eV without two partly finished cases. Diamond, SiC, GaN and ZnO were then set aside, as their barriers had been 0.6 to 1.2 eV off in separate checks of changing the contact, and on the other eleven it was 0.30 eV off, against 0.58 eV for predicting none, with barriers that were 0.16 eV too low on average, and nearly 0.4 eV on ZnS, ZnTe and CdTe. The difference between two contacts on one III–V crystal was worse than predicting none, and so was that between two nitrides or other such compounds on Si or Ge. On Ge, counting a later comparison, six of the seven contacts that were calculated under 0.35 eV measure 0.49 to 0.60. The ordered alloys, InAs, GaSb, AlSb, AlP, BP, BAs, BeTe, CdSe, the polar faces of CdS, compound contacts on any of these but Si and Ge, hole barriers, interface energies and the effect of changing the face are unchecked.", "properties": {"electron barrier": {"bar": "missed, with an error in a change of 0.42 eV, against a bar of 0.40 and 1.50 for predicting no change, once two partly finished cases are counted", "least_change_taken_as_resolved": "0.45 eV"}}, "failed": {"a barrier's change between two contacts on one III–V crystal": "an error in a change of 0.22 eV, against a bar of 0.40 and 0.17 for predicting no change", "a barrier's change between two nitrides or other such compounds on Si or Ge": "an error in a change of 0.36 eV, against a bar of 0.40 and 0.26 for predicting no change"}}, "notes": ["arsenic's chemical potential is against its layers as r²SCAN relaxed them, which lie much further apart than in grey arsenic", "every interface is clean and at 0 K; the search lets the outer 3 to 4 Å of each crystal mix, which for a reactive metal can take up most or all of the contact, as that may be only 11 Å thick", "the search is short and can miss the lowest arrangement, and the barriers have no image lowering or band bending", "the k-mesh is shifted to leave out the zone's centre, so states at a band's very edge aren't sampled; a negative barrier means that the Fermi level lies in the band, and its size is rough", "VASP supplied the band edges' small steps from the k-mesh to the true extrema, and the spin–orbit shift", "the two mixed elements' chemical potentials differ as the energies of formation of InAs and GaAs do, or as nearly as the contact allows", "InGaAs₂ is an ordered crystal, which stands for the alloy with equal parts"], "caution": "Some of these results are doubtful; see the notes after them.", "electron_barrier_eV": -0.38, "hole_barrier_eV": 0.9, "hse06_band_gap_eV": 0.52, "interface_energy_J_per_m2": -3.3, "interface_energy_with_no_reservoir_J_per_m2": -3.2, "values_are": "means over the cells", "cells_without_a_result": 0, "barrier_standard_error_eV": 0.12, "barrier_standard_error_is": "from these cells' scatter", "chemical_potentials_against_the_elements_eV": {"In": -0.36, "Ga": -0.49, "As": -0.36, "Ca": 0.0}, "cells": [{"contact_face": "(100)", "contact_strains_percent": [5.5, 0.2], "area_angstrom2": 98.4, "formula": "As54Ca37Ga26In24", "electron_barrier_eV": -0.5, "hole_barrier_eV": 1.02, "interface_energy_J_per_m2": -3.41, "rough_electron_barriers_at_the_semiconductors_upper_and_lower_faces_from_the_field_in_its_middle_eV": [-0.38, -0.63], "k_mesh": [4, 2, 1], "largest_force_eV_per_angstrom": 0.118, "relaxation_settled": true, "thickest_mixed_layer_angstrom": 9.0, "contact_atoms": 37, "contact_atoms_over_3.6_angstrom_from_the_semiconductors": 0, "structure_from_the_learned_potential": {"lattice_angstrom": [[8.308, 0.0, 0.0], [0.0, 11.84, 0.0], [1.97, -3.182, 38.595]], "species": ["Ga", "Ga", "Ca", "Ca", "Ca", "Ca", "As", "As", "As", "As", "Ca", "Ca", "Ca", "Ca", "As", "Ca", "Ca", "In", "Ca", "Ca", "As", "In", "As", "In", "As", "As", "In", "Ca", "As", "Ga", "Ga", "Ga", "Ga", "As", "As", "As", "As", "In", "As", "In", "As", "In", "As", "In", "Ga", "As", "Ga", "As", "Ga", "As", "Ga", "As", "As", "In", "As", "In", "As", "In", "As", "In", "Ga", "As", "Ga", "As", "Ga", "As", "Ga", "As", "As", "In", "As", "In", "As", "In", "As", "In", "Ga", "As", "Ga", "As", "Ga", "As", "Ga", "As", "As", "As", "As", "As", "In", "In", "In", "In", "Ga", "Ga", "Ga", "Ga", "As", "As", "As", "As", "Ca", "In", "As", "As", "In", "Ca", "Ca", "Ca", "Ca", "In", "Ga", "As", "In", "Ga", "Ca", "Ca", "As", "Ga", "Ca", "Ca", "Ca", "Ca", "As", "Ca", "Ga", "As", "As", "As", "Ca", "Ca", "Ca", "Ca", "Ca", "Ca", "As", "Ca", "Ca", "Ca", "Ca", "Ca", "Ca"], "cartesian_positions_angstrom": [[1.972, 7.387, -16.291], [6.127, 7.025, -15.864], [2.063, 2.215, -14.693], [6.368, 2.222, -14.936], [6.382, 10.226, -14.594], [2.058, 10.16, -14.505], [4.258, 0.494, -13.823], [0.04, 0.487, -13.775], [2.157, 4.775, -13.367], [6.234, 4.954, -13.872], [0.231, 6.895, -13.762], [4.092, 7.093, -13.496], [-0.036, 3.368, -12.08], [4.282, 3.356, -12.095], [2.162, 8.675, -11.997], [2.206, 11.777, -11.528], [6.269, 11.846, -11.504], [7.683, 8.886, -11.431], [1.933, 6.164, -10.478], [6.291, 6.316, -10.092], [0.186, 10.994, -9.581], [2.113, 2.653, -9.71], [4.215, 10.924, -9.527], [6.216, 2.66, -9.625], [4.141, 4.564, -9.39], [8.295, 4.428, -9.298], [2.217, 9.287, -9.306], [6.368, 9.992, -8.081], [2.076, 7.35, -7.435], [8.294, 5.879, -7.252], [4.155, 5.881, -7.258], [4.096, 11.945, -7.268], [0.117, 12.018, -7.212], [6.227, 7.266, -7.355], [2.125, 1.514, -7.312], [6.242, 1.399, -7.287], [0.0, 10.478, -5.193], [6.231, 8.88, -5.193], [0.0, 4.557, -5.193], [6.231, 2.96, -5.193], [4.154, 10.478, -5.193], [2.077, 8.88, -5.193], [4.154, 4.557, -5.193], [2.077, 2.96, -5.193], [0.0, 0.0, -3.116], [6.231, 7.283, -3.116], [0.0, 5.92, -3.116], [6.231, 1.363, -3.116], [4.154, 0.0, -3.116], [2.077, 7.283, -3.116], [4.154, 5.92, -3.116], [2.077, 1.363, -3.116], [0.0, 10.478, -1.038], [6.231, 8.88, -1.038], [0.0, 4.557, -1.038], [6.231, 2.96, -1.038], [4.154, 10.478, -1.038], [2.077, 8.88, -1.038], [4.154, 4.557, -1.038], [2.077, 2.96, -1.038], [0.0, 0.0, 1.038], [6.231, 7.283, 1.038], [0.0, 5.92, 1.038], [6.231, 1.363, 1.038], [4.154, 0.0, 1.038], [2.077, 7.283, 1.038], [4.154, 5.92, 1.038], [2.077, 1.363, 1.038], [0.0, 10.478, 3.116], [6.231, 8.88, 3.116], [0.0, 4.557, 3.116], [6.231, 2.96, 3.116], [4.154, 10.478, 3.116], [2.077, 8.88, 3.116], [4.154, 4.557, 3.116], [2.077, 2.96, 3.116], [0.0, 0.0, 5.193], [6.231, 7.283, 5.193], [0.0, 5.92, 5.193], [6.231, 1.363, 5.193], [4.154, 0.0, 5.193], [2.077, 7.283, 5.193], [4.154, 5.92, 5.193], [2.077, 1.363, 5.193], [8.269, 10.459, 7.171], [4.187, 10.471, 7.253], [0.016, 4.573, 7.347], [4.135, 4.585, 7.316], [2.079, 8.952, 7.193], [6.199, 2.906, 7.237], [6.244, 8.827, 7.302], [2.046, 2.855, 7.41], [8.091, 11.679, 9.246], [4.114, 6.192, 9.254], [0.411, 6.042, 9.396], [4.017, 11.768, 9.332], [2.177, 7.675, 9.428], [6.456, 7.43, 9.588], [6.119, 1.443, 9.478], [1.877, 1.279, 9.582], [6.509, 4.23, 10.059], [6.956, 9.945, 11.071], [4.09, 5.005, 11.399], [4.276, 10.576, 11.512], [1.318, 4.597, 11.76], [3.838, 1.913, 11.783], [8.25, 1.288, 11.988], [3.04, 7.921, 12.173], [6.656, 6.866, 12.512], [0.416, 9.594, 13.38], [2.575, 11.284, 13.605], [5.943, 1.904, 13.782], [1.085, 6.159, 14.291], [1.598, 3.137, 14.093], [4.313, 4.738, 14.265], [5.591, 10.552, 14.201], [4.625, 7.652, 14.675], [7.405, 3.94, 14.515], [3.696, 1.571, 15.823], [8.029, 1.19, 15.791], [2.398, 9.075, 15.853], [7.047, 7.42, 16.024], [8.029, 10.118, 16.036], [1.136, 4.39, 16.925], [5.988, 3.816, 16.709], [5.868, 1.385, 17.882], [1.73, 1.709, 18.491], [7.026, 5.366, 18.484], [8.289, 7.865, 18.994], [7.622, 2.804, 19.628], [7.88, 11.243, 18.774], [4.293, 6.757, 17.97], [4.088, 3.285, 19.182], [3.949, 11.455, 19.209], [5.621, 9.083, 18.888], [6.157, 5.746, 21.233], [5.788, 1.714, 22.623], [6.15, 9.345, 21.64], [1.643, 5.342, 20.901], [1.919, 1.642, 21.826], [2.307, 8.995, 21.485]]}, "structure_relaxed_in_r2scan": {"lattice_angstrom": [[8.308, 0.0, 0.0], [0.0, 11.84, 0.0], [2.177, -3.476, 38.929]], "species": ["Ga", "Ga", "Ca", "Ca", "Ca", "Ca", "As", "As", "As", "As", "Ca", "Ca", "Ca", "Ca", "As", "Ca", "Ca", "In", "Ca", "Ca", "As", "In", "As", "In", "As", "As", "In", "Ca", "As", "Ga", "Ga", "Ga", "Ga", "As", "As", "As", "As", "In", "As", "In", "As", "In", "As", "In", "Ga", "As", "Ga", "As", "Ga", "As", "Ga", "As", "As", "In", "As", "In", "As", "In", "As", "In", "Ga", "As", "Ga", "As", "Ga", "As", "Ga", "As", "As", "In", "As", "In", "As", "In", "As", "In", "Ga", "As", "Ga", "As", "Ga", "As", "Ga", "As", "As", "As", "As", "As", "In", "In", "In", "In", "Ga", "Ga", "Ga", "Ga", "As", "As", "As", "As", "Ca", "In", "As", "As", "In", "Ca", "Ca", "Ca", "Ca", "In", "Ga", "As", "In", "Ga", "Ca", "Ca", "As", "Ga", "Ca", "Ca", "Ca", "Ca", "As", "Ca", "Ga", "As", "As", "As", "Ca", "Ca", "Ca", "Ca", "Ca", "Ca", "As", "Ca", "Ca", "Ca", "Ca", "Ca", "Ca"], "cartesian_positions_angstrom": [[2.206, 7.425, -16.579], [5.473, 7.797, -16.18], [1.995, 2.229, -14.795], [6.52, 2.395, -14.772], [6.46, 10.453, -14.712], [2.077, 10.291, -14.617], [4.3, 0.623, -13.902], [0.07, 0.646, -13.508], [2.192, 4.819, -13.405], [6.25, 4.957, -13.344], [0.14, 6.809, -14.003], [4.233, 7.149, -13.421], [0.039, 3.332, -11.999], [4.238, 3.322, -12.071], [2.145, 8.7, -12.107], [2.214, 11.796, -11.567], [6.254, 11.837, -11.516], [7.681, 8.83, -11.543], [1.92, 6.146, -10.612], [6.343, 6.18, -10.254], [0.173, 11.045, -9.608], [2.156, 2.63, -9.649], [4.192, 10.913, -9.52], [6.203, 2.659, -9.573], [4.131, 4.549, -9.329], [8.342, 4.371, -9.226], [2.161, 9.27, -9.402], [6.397, 9.829, -8.241], [2.068, 7.356, -7.437], [8.31, 5.87, -7.267], [4.134, 5.879, -7.268], [4.116, 11.914, -7.272], [0.11, 11.973, -7.248], [6.216, 7.204, -7.348], [2.129, 1.472, -7.272], [6.246, 1.377, -7.249], [0.0, 10.478, -5.193], [6.231, 8.88, -5.193], [0.0, 4.557, -5.193], [6.231, 2.96, -5.193], [4.154, 10.478, -5.193], [2.077, 8.88, -5.193], [4.154, 4.557, -5.193], [2.077, 2.96, -5.193], [0.0, 0.0, -3.116], [6.231, 7.283, -3.116], [0.0, 5.92, -3.116], [6.231, 1.363, -3.116], [4.154, 0.0, -3.116], [2.077, 7.283, -3.116], [4.154, 5.92, -3.116], [2.077, 1.363, -3.116], [0.0, 10.478, -1.038], [6.231, 8.88, -1.038], [0.0, 4.557, -1.038], [6.231, 2.96, -1.038], [4.154, 10.478, -1.038], [2.077, 8.88, -1.038], [4.154, 4.557, -1.038], [2.077, 2.96, -1.038], [0.0, 0.0, 1.038], [6.231, 7.283, 1.038], [0.0, 5.92, 1.038], [6.231, 1.363, 1.038], [4.154, 0.0, 1.038], [2.077, 7.283, 1.038], [4.154, 5.92, 1.038], [2.077, 1.363, 1.038], [0.0, 10.478, 3.116], [6.231, 8.88, 3.116], [0.0, 4.557, 3.116], [6.231, 2.96, 3.116], [4.154, 10.478, 3.116], [2.077, 8.88, 3.116], [4.154, 4.557, 3.116], [2.077, 2.96, 3.116], [0.0, 0.0, 5.193], [6.231, 7.283, 5.193], [0.0, 5.92, 5.193], [6.231, 1.363, 5.193], [4.154, 0.0, 5.193], [2.077, 7.283, 5.193], [4.154, 5.92, 5.193], [2.077, 1.363, 5.193], [8.272, 10.457, 7.156], [4.201, 10.468, 7.234], [0.011, 4.582, 7.333], [4.128, 4.597, 7.309], [2.087, 8.954, 7.204], [6.198, 2.934, 7.241], [6.261, 8.819, 7.305], [2.036, 2.87, 7.424], [8.048, 11.669, 9.25], [4.14, 6.212, 9.261], [0.409, 6.039, 9.41], [3.996, 11.762, 9.32], [2.179, 7.67, 9.427], [6.469, 7.426, 9.566], [6.089, 1.452, 9.444], [1.858, 1.266, 9.551], [6.508, 4.179, 10.195], [6.885, 9.942, 11.04], [4.082, 5.043, 11.416], [4.222, 10.556, 11.461], [1.285, 4.646, 11.795], [3.773, 1.94, 11.783], [8.258, 1.279, 12.019], [2.96, 7.953, 12.202], [6.513, 6.933, 12.568], [0.356, 9.581, 13.316], [2.431, 11.359, 13.595], [5.907, 1.927, 13.709], [0.936, 6.234, 14.281], [1.581, 3.165, 14.094], [4.235, 4.784, 14.28], [5.482, 10.63, 14.137], [4.534, 7.69, 14.751], [7.367, 3.967, 14.472], [3.684, 1.622, 15.806], [7.982, 1.273, 15.769], [2.24, 9.13, 15.852], [6.988, 7.563, 16.138], [7.888, 10.251, 15.846], [1.042, 4.398, 16.956], [5.958, 3.788, 16.638], [5.903, 1.409, 17.878], [1.736, 1.682, 18.496], [6.849, 5.365, 18.377], [8.509, 7.583, 19.137], [7.568, 2.9, 19.735], [7.97, 11.146, 18.605], [4.17, 6.796, 17.79], [4.11, 3.346, 19.101], [4.028, 11.365, 18.924], [5.768, 8.901, 19.202], [5.853, 6.141, 20.996], [6.154, 1.499, 23.023], [6.565, 9.519, 21.823], [1.9, 5.182, 21.326], [2.022, 1.288, 21.572], [2.942, 8.827, 21.057]]}}, {"contact_face": "(100)", "contact_strains_percent": [6.3, -0.5], "area_angstrom2": 98.4, "formula": "As55Ca37Ga26In26", "electron_barrier_eV": -0.27, "hole_barrier_eV": 0.79, "interface_energy_J_per_m2": -3.2, "k_mesh": [4, 2, 1], "largest_force_eV_per_angstrom": 0.08, "relaxation_settled": true, "thickest_mixed_layer_angstrom": 9.4, "contact_atoms": 37, "contact_atoms_over_3.6_angstrom_from_the_semiconductors": 0, "structure_from_the_learned_potential": {"lattice_angstrom": [[0.0, 5.92, 0.0], [-16.617, 0.0, 0.0], [6.968, -1.288, 40.373]], "species": ["As", "In", "Ga", "In", "Ca", "Ca", "Ca", "Ca", "Ca", "Ca", "As", "As", "Ca", "As", "As", "Ca", "Ga", "Ca", "Ca", "Ca", "Ca", "As", "Ga", "As", "Ga", "Ga", "Ca", "As", "As", "As", "As", "In", "In", "In", "In", "Ga", "Ga", "Ga", "Ga", "As", "As", "As", "As", "As", "In", "As", "In", "As", "In", "As", "In", "Ga", "As", "Ga", "As", "Ga", "As", "Ga", "As", "As", "In", "As", "In", "As", "In", "As", "In", "Ga", "As", "Ga", "As", "Ga", "As", "Ga", "As", "As", "In", "As", "In", "As", "In", "As", "In", "Ga", "As", "Ga", "As", "Ga", "As", "Ga", "As", "As", "As", "As", "As", "In", "In", "In", "In", "Ga", "Ga", "Ga", "As", "Ga", "As", "As", "Ca", "As", "In", "Ca", "In", "As", "Ca", "Ca", "Ca", "Ca", "In", "In", "As", "As", "As", "Ca", "Ga", "Ca", "As", "Ca", "As", "Ca", "Ca", "Ca", "As", "Ca", "Ca", "Ca", "Ca", "Ca", "Ca", "As", "Ca", "Ca", "Ca", "Ca", "Ca", "Ca"], "cartesian_positions_angstrom": [[-7.379, 4.724, -18.326], [-12.34, 3.67, -18.454], [-14.746, 2.176, -17.522], [-3.691, 1.845, -17.055], [-5.968, 4.722, -15.662], [-2.173, 4.861, -15.743], [-14.573, 5.11, -16.344], [-9.901, 5.075, -16.582], [-12.314, 2.222, -15.415], [0.156, 2.043, -14.734], [-8.41, 4.753, -14.176], [-12.24, 5.212, -14.571], [-4.099, 1.81, -13.839], [-4.041, 4.739, -13.501], [-16.236, 4.994, -13.878], [-8.506, 1.828, -13.698], [-14.068, 0.682, -13.472], [-6.573, 4.659, -11.965], [-13.747, 3.717, -12.419], [-1.716, 4.455, -11.902], [-10.431, 5.057, -12.084], [-10.99, 2.075, -11.932], [-6.268, 1.691, -11.675], [-2.019, 1.54, -11.624], [-4.186, 0.343, -11.198], [-13.026, 0.878, -11.099], [-15.959, 0.763, -10.976], [-8.314, 4.761, -9.506], [-16.523, 4.339, -9.396], [-12.419, 4.833, -9.447], [-4.147, 4.569, -9.338], [-10.318, 3.022, -9.444], [-6.342, 2.917, -9.344], [-2.116, 2.827, -9.228], [-14.225, 2.886, -9.337], [-16.578, 5.788, -7.313], [-8.331, 5.903, -7.308], [-4.171, 5.9, -7.254], [-12.455, 5.966, -7.23], [-10.393, 1.426, -7.34], [-2.048, 1.249, -7.215], [-6.24, 1.36, -7.264], [-14.544, 1.342, -7.253], [-12.462, 4.557, -5.193], [-14.54, 2.96, -5.193], [-8.308, 4.557, -5.193], [-10.385, 2.96, -5.193], [-4.154, 4.557, -5.193], [-6.231, 2.96, -5.193], [-16.617, 4.557, -5.193], [-2.077, 2.96, -5.193], [-12.462, 0.0, -3.116], [-14.54, 1.363, -3.116], [-8.308, 0.0, -3.116], [-10.385, 1.363, -3.116], [-4.154, 0.0, -3.116], [-6.231, 1.363, -3.116], [-16.617, 0.0, -3.116], [-2.077, 1.363, -3.116], [-12.462, 4.557, -1.038], [-14.54, 2.96, -1.038], [-8.308, 4.557, -1.038], [-10.385, 2.96, -1.038], [-4.154, 4.557, -1.038], [-6.231, 2.96, -1.038], [-16.617, 4.557, -1.038], [-2.077, 2.96, -1.038], [-12.462, 0.0, 1.038], [-14.54, 1.363, 1.038], [-8.308, 0.0, 1.038], [-10.385, 1.363, 1.038], [-4.154, 0.0, 1.038], [-6.231, 1.363, 1.038], [-16.617, 0.0, 1.038], [-2.077, 1.363, 1.038], [-12.462, 4.557, 3.116], [-14.54, 2.96, 3.116], [-8.308, 4.557, 3.116], [-10.385, 2.96, 3.116], [-4.154, 4.557, 3.116], [-6.231, 2.96, 3.116], [-16.617, 4.557, 3.116], [-2.077, 2.96, 3.116], [-12.462, 0.0, 5.193], [-14.54, 1.363, 5.193], [-8.308, 0.0, 5.193], [-10.385, 1.363, 5.193], [-4.154, 0.0, 5.193], [-6.231, 1.363, 5.193], [-16.617, 0.0, 5.193], [-2.077, 1.363, 5.193], [-0.0, 4.627, 7.26], [-12.486, 4.545, 7.32], [-4.141, 4.545, 7.154], [-8.317, 4.511, 7.34], [-14.576, 2.968, 7.261], [-1.997, 2.922, 7.31], [-6.213, 2.813, 7.308], [-10.435, 2.82, 7.389], [-16.467, 5.844, 9.408], [-3.599, 5.882, 9.114], [-12.662, 5.872, 9.427], [-14.655, 1.608, 9.508], [-9.454, 4.934, 9.687], [-10.546, 1.287, 9.604], [-1.819, 1.509, 9.625], [-6.362, 5.089, 9.506], [-5.633, 2.004, 9.77], [-15.61, 3.803, 11.049], [-8.34, 2.3, 11.293], [-3.528, 3.628, 10.811], [-13.191, 5.004, 11.726], [-12.616, 2.073, 11.757], [-15.903, 0.317, 13.264], [-3.686, 0.663, 12.0], [-10.427, 5.116, 12.576], [-5.543, 3.249, 13.028], [-7.181, 5.518, 12.513], [0.405, 3.275, 13.609], [-10.255, 2.173, 13.59], [-14.117, 0.738, 15.72], [-14.013, 3.746, 15.514], [-8.536, 0.439, 14.743], [-2.47, 3.509, 14.152], [-2.364, 0.522, 14.691], [-8.12, 3.417, 15.192], [-5.219, 3.783, 15.872], [-5.377, 0.774, 15.062], [-0.233, 1.629, 16.376], [-11.256, 0.908, 15.95], [-14.08, 3.698, 18.612], [-13.718, 0.764, 18.659], [-11.207, 3.864, 18.595], [-3.172, -0.595, 17.326], [-0.148, 4.344, 19.276], [-8.115, -0.023, 17.834], [-5.45, 2.689, 18.465], [-10.677, 0.965, 18.91], [-13.958, 3.479, 21.503], [-10.609, 0.295, 21.767], [-2.511, 1.929, 20.504], [0.226, 0.498, 22.481], [-8.42, 2.663, 20.507], [-5.7, -0.507, 20.966]]}, "structure_relaxed_in_r2scan": {"lattice_angstrom": [[0.0, 5.92, 0.0], [-16.617, 0.0, 0.0], [6.997, -1.296, 40.399]], "species": ["As", "In", "Ga", "In", "Ca", "Ca", "Ca", "Ca", "Ca", "Ca", "As", "As", "Ca", "As", "As", "Ca", "Ga", "Ca", "Ca", "Ca", "Ca", "As", "Ga", "As", "Ga", "Ga", "Ca", "As", "As", "As", "As", "In", "In", "In", "In", "Ga", "Ga", "Ga", "Ga", "As", "As", "As", "As", "As", "In", "As", "In", "As", "In", "As", "In", "Ga", "As", "Ga", "As", "Ga", "As", "Ga", "As", "As", "In", "As", "In", "As", "In", "As", "In", "Ga", "As", "Ga", "As", "Ga", "As", "Ga", "As", "As", "In", "As", "In", "As", "In", "As", "In", "Ga", "As", "Ga", "As", "Ga", "As", "Ga", "As", "As", "As", "As", "As", "In", "In", "In", "In", "Ga", "Ga", "Ga", "As", "Ga", "As", "As", "Ca", "As", "In", "Ca", "In", "As", "Ca", "Ca", "Ca", "Ca", "In", "In", "As", "As", "As", "Ca", "Ga", "Ca", "As", "Ca", "As", "Ca", "Ca", "Ca", "As", "Ca", "Ca", "Ca", "Ca", "Ca", "Ca", "As", "Ca", "Ca", "Ca", "Ca", "Ca", "Ca"], "cartesian_positions_angstrom": [[-7.394, 4.771, -18.336], [-12.342, 3.709, -18.482], [-14.812, 2.163, -17.466], [-3.752, 1.853, -17.032], [-5.982, 4.786, -15.682], [-2.167, 4.908, -15.772], [-14.542, 5.111, -16.344], [-9.908, 5.073, -16.561], [-12.288, 2.22, -15.456], [0.156, 2.081, -14.75], [-8.403, 4.742, -14.143], [-12.237, 5.222, -14.512], [-4.097, 1.897, -13.817], [-4.028, 4.835, -13.541], [-16.211, 5.028, -13.834], [-8.502, 1.812, -13.745], [-14.071, 0.681, -13.456], [-6.545, 4.629, -11.974], [-13.72, 3.719, -12.413], [-1.757, 4.501, -11.899], [-10.398, 5.055, -12.061], [-10.992, 2.06, -11.901], [-6.308, 1.65, -11.713], [-2.015, 1.59, -11.627], [-4.208, 0.407, -11.193], [-13.032, 0.876, -11.076], [-15.972, 0.751, -11.027], [-8.306, 4.714, -9.488], [-16.534, 4.365, -9.363], [-12.41, 4.81, -9.444], [-4.148, 4.574, -9.364], [-10.313, 2.987, -9.434], [-6.334, 2.852, -9.383], [-2.117, 2.836, -9.234], [-14.26, 2.892, -9.342], [-16.574, 5.802, -7.315], [-8.332, 5.883, -7.325], [-4.177, 5.892, -7.279], [-12.45, 5.951, -7.244], [-10.389, 1.403, -7.316], [-2.055, 1.258, -7.208], [-6.245, 1.349, -7.252], [-14.533, 1.345, -7.242], [-12.462, 4.557, -5.193], [-14.54, 2.96, -5.193], [-8.308, 4.557, -5.193], [-10.385, 2.96, -5.193], [-4.154, 4.557, -5.193], [-6.231, 2.96, -5.193], [-16.617, 4.557, -5.193], [-2.077, 2.96, -5.193], [-12.462, 0.0, -3.116], [-14.54, 1.363, -3.116], [-8.308, 0.0, -3.116], [-10.385, 1.363, -3.116], [-4.154, 0.0, -3.116], [-6.231, 1.363, -3.116], [-16.617, 0.0, -3.116], [-2.077, 1.363, -3.116], [-12.462, 4.557, -1.038], [-14.54, 2.96, -1.038], [-8.308, 4.557, -1.038], [-10.385, 2.96, -1.038], [-4.154, 4.557, -1.038], [-6.231, 2.96, -1.038], [-16.617, 4.557, -1.038], [-2.077, 2.96, -1.038], [-12.462, 0.0, 1.038], [-14.54, 1.363, 1.038], [-8.308, 0.0, 1.038], [-10.385, 1.363, 1.038], [-4.154, 0.0, 1.038], [-6.231, 1.363, 1.038], [-16.617, 0.0, 1.038], [-2.077, 1.363, 1.038], [-12.462, 4.557, 3.116], [-14.54, 2.96, 3.116], [-8.308, 4.557, 3.116], [-10.385, 2.96, 3.116], [-4.154, 4.557, 3.116], [-6.231, 2.96, 3.116], [-16.617, 4.557, 3.116], [-2.077, 2.96, 3.116], [-12.462, 0.0, 5.193], [-14.54, 1.363, 5.193], [-8.308, 0.0, 5.193], [-10.385, 1.363, 5.193], [-4.154, 0.0, 5.193], [-6.231, 1.363, 5.193], [-16.617, 0.0, 5.193], [-2.077, 1.363, 5.193], [0.012, 4.578, 7.201], [-12.47, 4.548, 7.296], [-4.121, 4.578, 7.176], [-8.335, 4.518, 7.314], [-14.558, 2.954, 7.274], [-2.007, 2.908, 7.334], [-6.188, 2.855, 7.308], [-10.423, 2.818, 7.406], [-16.476, 5.814, 9.34], [-3.639, 5.939, 9.171], [-12.642, 5.876, 9.406], [-14.643, 1.577, 9.499], [-9.534, 4.919, 9.68], [-10.545, 1.312, 9.6], [-1.761, 1.479, 9.581], [-6.399, 5.188, 9.485], [-5.628, 2.073, 9.784], [-15.625, 3.807, 11.003], [-8.341, 2.298, 11.319], [-3.493, 3.696, 10.836], [-13.177, 4.967, 11.667], [-12.648, 2.045, 11.769], [-15.965, 0.334, 13.31], [-3.609, 0.756, 11.995], [-10.459, 5.08, 12.624], [-5.514, 3.305, 13.073], [-7.315, 5.392, 12.498], [0.415, 3.274, 13.557], [-10.295, 2.134, 13.61], [-14.139, 0.736, 15.69], [-14.065, 3.74, 15.549], [-8.549, 0.461, 14.75], [-2.458, 3.519, 14.167], [-2.356, 0.523, 14.701], [-8.177, 3.416, 15.221], [-5.284, 3.802, 15.84], [-5.403, 0.758, 15.046], [-0.251, 1.586, 16.434], [-11.3, 0.892, 15.963], [-14.032, 3.726, 18.604], [-13.764, 0.788, 18.64], [-11.173, 3.873, 18.626], [-3.197, -0.596, 17.346], [-0.123, 4.307, 19.263], [-8.079, 0.019, 17.824], [-5.435, 2.706, 18.428], [-10.679, 0.962, 18.889], [-13.935, 3.481, 21.501], [-10.65, 0.307, 21.774], [-2.507, 1.963, 20.47], [0.192, 0.52, 22.42], [-8.416, 2.637, 20.539], [-5.673, -0.488, 20.961]]}}], "notes_on_the_results": {"notes": ["in cell 1 the two interfaces together are rich in the semiconductor's anions, as the search could choose among a face's endings and add atoms; a real contact with fewer to draw on could have another barrier", "in cells 1 and 2 none of the contact's atoms is clear of the semiconductor's, so the Fermi level is the reacted layer's, which needn't be a metal", "at electron barriers under 0.17 eV the Fermi level is inside r²SCAN's own conduction band, whose electrons may hold the barrier up", "in all of its cells the two crystals have mixed, so the interface isn't abrupt: the barrier there is that of the mixed layer found, and not of the contact's own crystal and face, and the interface energy includes the heat of that reaction, as far as this thin cell and short search let it go", "the search could add or remove atoms at the chemical potentials given, as if from a reservoir, and the interface energy includes what that gained; had the two crystals been their only source, with pure elements left over or the alloy's proportions shifted, the same cells would give −3.20 J/m², or less if those elements reacted in turn", "in cells 1 and 2 the thin contact has sheared, changed its structure or lost its order, as most atoms in its middle have left its crystal's sites, and the interface energy includes what that gained", "the calculated gap is 0.2 to 0.4 eV narrower than the measured one"]}, "run_times": ["structure search with the learned potential PET-MAD, 4 runs (62 to 144 atoms): 222 to 711 s each on 16 vCPUs (AMD EPYC, Intel Xeon).", "r²SCAN relaxation in our DFT code, 2 runs (141 to 144 atoms): 573 to 1,059 s each on 16 vCPUs (Intel Xeon).", "r²SCAN single point in our DFT code (141 atoms): 428 s on 60 vCPUs (AMD EPYC).", "r²SCAN single point in our DFT code (144 atoms): 265 s on 60 vCPUs (Intel Xeon)."]}